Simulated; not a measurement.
{"formula": "BaAl4Se7", "space_group": "Pc", "property": "relaxed structure and ground state", "method": {"name": "r²SCAN+D3", "program": "dft", "in_general": "The crystal is relaxed with density functional theory in a plane-wave PAW code, using r²SCAN+D3, with spin. That is r²SCAN, a meta-GGA functional, with the D3(BJ) correction for dispersion forces. DFT starts from a learned potential's guess (PET-MAD or PET-OMat) where that lies near the starting structure, and from the starting structure too where the guess goes far. A few collinear magnetic orders are tried wherever a moment survives, and the relaxation keeps the starting symmetry unless such an order lowers it. All this is at 0 K, for perfectly ordered crystals, without zero-point energy, spin–orbit coupling or a Hubbard U. D3 adds an attraction between pairs of atoms, whose strength goes by their elements and their numbers of neighbours. It is used with Becke–Johnson damping and without its three-body term. D4 has one, but its pair terms differ too, since they depend on charges and have other fitted numbers. In the binding between layers, chains or molecules, that difference outweighed the triples in about half of 38 crystals that we compared. For some elements the pairs' strength can change abruptly with the number of neighbours, which put steps of up to 75 meV per atom in the energies of their measured crystals as we scaled the cells. Such steps turned up with Cr, Mn, Fe, Co, Ni, Ge, Mo, Tc, Ru, Pd, In, Sn, W, Re, Tl and Pb, though seldom with some of them."}, "values": {"volume_Å3_per_atom": 26.12, "density_g_per_cm3": 4.23, "formation_energy_eV_per_atom": -1.288, "band_gap_eV": 2.94, "least_direct_gap_eV": 2.94, "magnetic_order": "none"}, "structure": {"cell": {"a": 7.645, "b": 6.52, "c": 14.696, "beta": 121.15}, "sites": [["Ba", "2a", 0, 0.1439, 0], ["Al", "2a", 0.0738, 0.3462, 0.3186], ["Al", "2a", 0.3296, 0.1337, 0.8212], ["Al", "2a", 0.5584, 0.3387, 0.3049], ["Al", "2a", 0.5653, 0.4873, 0.0443], ["Se", "2a", 0.003, 0.0004, 0.2684], ["Se", "2a", 0.2394, 0.3958, 0.5025], ["Se", "2a", 0.24, 0.4781, 0.7393], ["Se", "2a", 0.4689, 0.0136, 0.2251], ["Se", "2a", 0.5604, 0.1352, 0.0061], ["Se", "2a", 0.7476, 0.4747, 0.7398], ["Se", "2a", 0.7781, 0.3527, 0.4909]], "relaxed_in": "r²SCAN+D3", "starting_structure": "a measured one from the Crystallography Open Database", "before_relaxation": {"space_group": "Pc", "cell": {"a": 7.556, "b": 6.452, "c": 14.574, "beta": 121.23}, "sites": [["Ba", "2a", 0, 0.1407, 0], ["Al", "2a", 0.0733, 0.3463, 0.3164], ["Al", "2a", 0.3305, 0.1349, 0.8208], ["Al", "2a", 0.5577, 0.3379, 0.304], ["Al", "2a", 0.5623, 0.4901, 0.0431], ["Se", "2a", 0.0007, 0.0005, 0.2641], ["Se", "2a", 0.236, 0.3924, 0.5004], ["Se", "2a", 0.2373, 0.4784, 0.7371], ["Se", "2a", 0.472, 0.0114, 0.2268], ["Se", "2a", 0.5533, 0.1367, 0.0043], ["Se", "2a", 0.7458, 0.474, 0.7389], ["Se", "2a", 0.775, 0.353, 0.4914]]}}, "measured": ["Measured at 93 K: a = 7.556 Å, b = 6.452 Å, c = 14.574 Å and β = 121.23° (Mei et al., Dalton Transactions, 2011; COD 7015593). The relaxed volume is 3.2% larger. In the measured cell, the relaxed fractional coordinates put every atom within 0.05 Å of its measured place."], "notes_on_the_results": {"notes": ["Relaxed BaAl₄Se₇: space group Pc, 24 atoms in the primitive cell, 26.12 Å³ per atom, 4.23 g/cm³", "Neighbours: Ba has 12 Se at 3.41 to 4.24 Å [BaSe₁₂ anticuboctahedron; 1 more Se at 5.05 Å]. Al1, Al2, Al3 and Al4 have 4 Se at 2.34 to 2.47 Å [AlSe₄ tetrahedron, angles 99 to 126°]. Se1, Se2, Se4 and Se5 have 2 Al at 2.34 to 2.37 Å (100 to 103° apart) and 2 Ba (1 at 3.41 to 3.54 and 1 at 3.96 to 4.24 Å). Se3 and Se6 have 3 Al at 2.41 to 2.47 Å and 1 Ba at 3.89 to 3.92 Å. Se7 has 2 Al at 2.36 and 2.38 Å (102° apart) and 2 Ba at 3.63 and 3.67 Å. The shortest Al–Al distance is 3.61 Å.", "Formation energy: −1.288 eV per atom, from bcc Ba (space group Im-3m), fcc Al (space group Fm-3m) and trigonal Se (space group P3_121).", "Magnetism: no moments survive from a start with parallel spins.", "Band gap (r²SCAN+D3): 2.94 eV, direct, at the zone-boundary point k = (0, 0.5, 0). Here k is in the reciprocal axes of the conventional cell."]}, "run_times": {"this_calculation": ["The learned potential PET-MAD, first guess at the structure, which DFT may not use (24 atoms): 9 s on 4 vCPUs (AMD EPYC).", "r²SCAN+D3 single point, 2 runs (24 atoms): 12 s (18 k-points, spin-polarised) and 15 s (64 k-points) on 16 vCPUs (AMD EPYC).", "r²SCAN+D3 relaxation (24 atoms, 18 k-points, 6 steps): 20 s on 16 vCPUs (AMD EPYC).", "r²SCAN+D3 single point with band energies (24 atoms, 18 k-points, bands at 55 k-points): 23 s on 16 vCPUs (AMD EPYC).", "r²SCAN+D3 single point with band energies (24 atoms, 18 k-points, bands at 5 k-points): 23 s on 4 vCPUs (AMD EPYC).", "s-dftd3, D3 dispersion energies at several volumes (24 atoms): 1 s on 4 vCPUs (AMD EPYC).", "Together these used 21 vCPU-minutes."]}}